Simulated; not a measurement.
{"formula": "CmTeCl", "space_group": "P4/nmm", "property": "effective masses", "method": {"name": "r²SCAN+rVV10 without spin–orbit coupling or phonons, as the bare bands' conductivity masses, averaged over each edge's carriers at 300 K", "program": "The DFT code and BoltzTraP2 26.3.1", "known_error": "We have no test on magnets or on f bands, whose masses depend strongly on the functional."}, "notes": ["A carrier's mass is the harmonic mean over directions.", "The distance to the next band is the least at one k-point, among the states within 0.1 eV of the edge.", "A density-of-states mass is that of one band with both spins which would hold as many carriers.", "Spin–orbit coupling splits a degenerate valence top, and can make the holes' density-of-states mass lighter.", "The moments are held in their order, which a real crystal may have lost at 300 K. Another order, even of nearly the same energy, can halve or double a heavy mass.", "In reality an actinide's 5f bands are much changed by spin–orbit coupling and by correlation, which are left out, so the figures for any edge that is made of them are only a rough guide.", "The remaining notes are on the crystal's structure and ground state.", "Nearly all the compounds of Cm from which the hull is built are copies of like elements' compounds, so a missing competing phase is likelier than usual.", "The ground state's two gaps alone don't show whether spin–orbit coupling has inverted the bands.", "With spin–orbit coupling a gap in r²SCAN+rVV10 is usually too narrow, unless the bands are inverted, so it needn't be nearer the real one than the gap without.", "r²SCAN+rVV10 can choose the wrong magnetic order, or give one to a crystal that really has none."], "caution": "Some of these results are doubtful; see the notes after them.", "values": {"electron_mass_mₑ": 0.34, "electron_masses_by_direction_mₑ": {"in the ab plane": 0.27, "along c": 0.75}, "electron_density_of_states_mass_mₑ": 0.24, "effective_density_of_conduction_states_at_300_K_per_cm3": 2.9e+18, "conduction_bottom_at": "Γ", "distance_to_the_next_conduction_band_of_its_spin_eV": 1.24, "distance_to_the_conduction_bottom_of_the_other_spin_eV": 0.41, "hole_mass_mₑ": 0.37, "hole_masses_by_direction_mₑ": {"in the ab plane": 0.25, "along c": 3.9}, "hole_density_of_states_mass_mₑ": 0.73, "effective_density_of_valence_states_at_300_K_per_cm3": 1.6e+19, "valence_top_at": "Γ", "distance_to_the_next_valence_band_of_its_spin_eV": 0.0, "distance_to_the_valence_top_of_the_other_spin_eV": 0.38}, "structure": {"origin_choice": 2, "cell": {"a": 4.412, "c": 8.107}, "sites": [["Cm", "2c", 0.25, 0.25, 0.2404], ["Te", "2c", 0.25, 0.25, 0.6361], ["Cl", "2a", 0.75, 0.25, 0]], "relaxed_in": "r²SCAN+rVV10", "starting_structure": "a calculated one, made by putting other elements into a structure from the Materials Project or the Crystallography Open Database, with its cell estimated from like compounds, by learned potentials and a fit to DFT's volumes"}, "ground_state": {"method": "r²SCAN+rVV10", "program": "dft", "energy_above_hull_meV_per_atom": 0, "magnetic_order": "ferromagnetic"}, "notes_on_the_results": {"notes": ["Spin–orbit coupling, which is left out, takes much of r²SCAN+rVV10's gap, so the real masses may be far from these, and even several times lighter.", "Two bands of one spin meet at the valence top, to within 5 meV.", "The remaining notes are on the crystal's structure and ground state.", "The gap depends on the magnetic order: on the k-points of the final runs in r²SCAN+rVV10, an order with opposed spins at +2.0 meV per Cm has a gap about 0.4 eV wider than the given order's.", "At its size, the gap in r²SCAN+rVV10 is typically 20 to 40% too narrow, by our tests, and can be under half the real one."]}, "run_times": {"this_property": ["r²SCAN+rVV10 single point with band energies, 6 runs (6 atoms, 288 k-points, spin-polarised): from 17 s (bands at 50 k-points) to 37 s (bands at 247 k-points) on 16 vCPUs (AMD EPYC), summing to 2.5 min.", "r²SCAN+rVV10 single point with band energies (6 atoms, 288 k-points, bands at 1 k-point, spin-polarised): 41 s on 4 vCPUs (AMD EPYC).", "BoltzTraP2, band interpolation and Boltzmann transport (6 atoms, 7 bands, 543 irreducible k-points): 18 s on 4 vCPUs (AMD EPYC).", "Together these used 43 vCPU-minutes."]}}